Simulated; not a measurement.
{"material": "amorphous AlGaO₃ on 4H-SiC", "family": "amorphous insulators on GaN and silicon carbide", "design": {"channel": "4H-SiC", "host": "Al", "guest": "Ga", "share": 0.5, "nitrogen": 0}, "what": "one periodic stack of amorphous AlGaO₃ and 4H-SiC(0001), with two interfaces", "formula": "Al23Ga23C120H24O81Si120", "method": "Quenched from the melt with the learned potential PET-MAD, and partly relaxed in r²SCAN with the channel's inner planes held. The barriers use this stack's line-up, HSE06 edges for the channel, and dielectric-dependent PBE0 edges for the vibrating glass. The channel is two mirrored halves, whose backs are capped with hydrogen and face each other across a gap.", "check_against_measurements": {"summary": "Barriers for holes were compared with 18 photoemission values from three groups, mostly of simple oxides on GaN. A change of insulator within one group's values was 0.63 eV off, against 1.03 eV for predicting no change, but among the metal oxides alone it was hardly better than predicting no change. Barriers for electrons failed the same check (1.6 eV off, no better than no change), and oxynitrides, the interface's own dipole and the other properties are unchecked.", "properties": {"barrier for holes": {"bar": "missed, with an error in a change of 0.63 eV, where 0.5 was allowed and predicting no change gives 1.03", "least_change_taken_as_resolved": "0.65 eV"}}, "failed": {"barrier for electrons": "an error in a change of 1.63 eV, against a bar of 0.50 and 1.60 for predicting no change"}}, "known_limit": "Against 12 measured cases on GaN and SiC, ten of this method's conduction edges were within about 0.8 eV, as often high as low. MgO's was about 3 eV too low, and that of an oxide of Al and Ti 1.5 eV too high. So a change in the barrier for electrons between insulators was no better than predicting none.", "caveats": ["By our own rule, a cell is partly crystallised if its cations' strongest Bragg peak is over half a perfect crystal's. Glassy ones have 0.15 to 0.4 of it, and some lie between.", "The hybrid's gaps of these glasses can miss those of real films by about 2 eV either way. Silica's is 9.9 eV against a measured 8.9 (Afanas'ev and Stesmans, 2000), and MgO's barriers on GaN are 2.3 eV for holes and 0.1 for electrons, against a measured 1.2 and 2.8 (Supardan and colleagues, 2019)."], "against_photoemission": "This very pair wasn't compared. In the check's Al₂O₃ on 4H-SiC, the insulator's conduction edge over the channel's valence edge is 0.82 eV below one group's measured value, and the barrier for holes is 0.71 eV above one group's measured value. In the check's Al₂Hf₂O₇ on 4H-SiC, the insulator's conduction edge over the channel's valence edge is 0.24 eV below one group's measured value, and the barrier for holes is 1.01 eV above one group's measured value. This design may miss by another amount.", "quench_ps": 13.8, "partly_crystallised": false, "strongest_bragg_peak_of_the_cations": 0.238, "barriers_ev": {"electrons": 0.012, "holes": 2.676}, "r2scan_gap_at_one_k_point_ev": 1.907, "largest_force_left_ev_angstrom": 0.534, "structure_from_learned_potential": {"lattice_angstrom": [[9.228, 5.328, 0.0], [-9.228, 5.328, 0.0], [0.0, 0.0, 44.66]], "sites_fractional": [["Si", 0.9981, 0.5041, 0.614], ["Si", 0.1691, 0.8375, 0.6137], ["Si", 0.9994, 0.004, 0.6144], ["Si", 0.1616, 0.3318, 0.6159], ["Si", 0.3379, 0.6736, 0.6142], ["Si", 0.3351, 0.1733, 0.6142], ["Si", 0.5013, 0.5058, 0.6137], ["Si", 0.6673, 0.8364, 0.6116], ["Si", 0.5014, 0.0032, 0.6131], ["Si", 0.6676, 0.3403, 0.6138], ["Si", 0.836, 0.6737, 0.6135], ["Si", 0.8312, 0.1709, 0.6133], ["C", 0.1684, 0.6694, 0.6003], ["C", 0.3346, 0.0043, 0.6002], ["C", 0.1659, 0.1687, 0.6003], ["C", 0.3315, 0.5019, 0.6013], ["C", 0.5013, 0.8372, 0.5984], ["C", 0.5014, 0.3394, 0.5995], ["C", 0.6677, 0.6695, 0.599], ["C", 0.834, 0.0047, 0.5994], ["C", 0.6659, 0.1718, 0.5996], ["C", 0.8335, 0.5051, 0.5994], ["C", 0.003, 0.839, 0.5997], ["C", 0.9986, 0.3369, 0.6002], ["Si", 0.1669, 0.6668, 0.5576], ["Si", 0.3333, 0.0007, 0.5576], ["Si", 0.1663, 0.1668, 0.5578], ["Si", 0.3326, 0.4999, 0.558], ["Si", 0.5, 0.8338, 0.5568], ["Si", 0.5003, 0.3345, 0.5573], ["Si", 0.6667, 0.6665, 0.557], ["Si", 0.8337, 0.0011, 0.5572], ["Si", 0.6665, 0.1676, 0.5573], ["Si", 0.8332, 0.5008, 0.5573], ["Si", 0.0008, 0.8346, 0.5574], ["Si", 0.9999, 0.334, 0.5577], ["C", 0.1667, 0.5, 0.5433], ["C", 0.3333, 0.8333, 0.5433], ["C", 0.1667, 1.0, 0.5433], ["C", 0.3333, 0.3333, 0.5433], ["C", 0.5, 0.6667, 0.5433], ["C", 0.5, 0.1667, 0.5433], ["C", 0.6667, 0.5, 0.5433], ["C", 0.8333, 0.8333, 0.5433], ["C", 0.6667, 1.0, 0.5433], ["C", 0.8333, 0.3333, 0.5433], ["C", 0.0, 0.6667, 0.5433], ["C", 0.0, 0.1667, 0.5433], ["Si", 0.1667, 0.5, 0.5009], ["Si", 0.3333, 0.8333, 0.5009], ["Si", 0.1667, 1.0, 0.5009], ["Si", 0.3333, 0.3333, 0.5009], ["Si", 0.5, 0.6667, 0.5009], ["Si", 0.5, 0.1667, 0.5009], ["Si", 0.6667, 0.5, 0.5009], ["Si", 0.8333, 0.8333, 0.5009], ["Si", 0.6667, 1.0, 0.5009], ["Si", 0.8333, 0.3333, 0.5009], ["Si", 0.0, 0.6667, 0.5009], ["Si", 0.0, 0.1667, 0.5009], ["C", 0.1667, 0.6667, 0.4867], ["C", 0.3333, 0.0, 0.4867], ["C", 0.1667, 0.1667, 0.4867], ["C", 0.3333, 0.5, 0.4867], ["C", 0.5, 0.8333, 0.4867], ["C", 0.5, 0.3333, 0.4867], ["C", 0.6667, 0.6667, 0.4867], ["C", 0.8333, 0.0, 0.4867], ["C", 0.6667, 0.1667, 0.4867], ["C", 0.8333, 0.5, 0.4867], ["C", 0.0, 0.8333, 0.4867], ["C", 0.0, 0.3333, 0.4867], ["Si", 0.1667, 0.6667, 0.4445], ["Si", 0.3333, 0.0, 0.4445], ["Si", 0.1667, 0.1667, 0.4445], ["Si", 0.3333, 0.5, 0.4445], ["Si", 0.5, 0.8333, 0.4445], ["Si", 0.5, 0.3333, 0.4445], ["Si", 0.6667, 0.6667, 0.4445], ["Si", 0.8333, 0.0, 0.4445], ["Si", 0.6667, 0.1667, 0.4445], ["Si", 0.8333, 0.5, 0.4445], ["Si", 0.0, 0.8333, 0.4445], ["Si", 0.0, 0.3333, 0.4445], ["C", 1.0, 0.5, 0.4305], ["C", 0.1667, 0.8333, 0.4305], ["C", 0.0, 0.0, 0.4305], ["C", 0.1667, 0.3333, 0.4305], ["C", 0.3333, 0.6667, 0.4305], ["C", 0.3333, 0.1667, 0.4305], ["C", 0.5, 0.5, 0.4305], ["C", 0.6667, 0.8333, 0.4305], ["C", 0.5, 1.0, 0.4305], ["C", 0.6667, 0.3333, 0.4305], ["C", 0.8333, 0.6667, 0.4305], ["C", 0.8333, 0.1667, 0.4305], ["Si", 1.0, 0.5, 0.3881], ["Si", 0.1667, 0.8333, 0.3881], ["Si", 0.0, 0.0, 0.3881], ["Si", 0.1667, 0.3333, 0.3881], ["Si", 0.3333, 0.6667, 0.3881], ["Si", 0.3333, 0.1667, 0.3881], ["Si", 0.5, 0.5, 0.3881], ["Si", 0.6667, 0.8333, 0.3881], ["Si", 0.5, 1.0, 0.3881], ["Si", 0.6667, 0.3333, 0.3881], ["Si", 0.8333, 0.6667, 0.3881], ["Si", 0.8333, 0.1667, 0.3881], ["C", 0.1667, 0.6667, 0.374], ["C", 0.3333, 0.0, 0.374], ["C", 0.1667, 0.1667, 0.374], ["C", 0.3333, 0.5, 0.374], ["C", 0.5, 0.8333, 0.374], ["C", 0.5, 0.3333, 0.374], ["C", 0.6667, 0.6667, 0.374], ["C", 0.8333, 0.0, 0.374], ["C", 0.6667, 0.1667, 0.374], ["C", 0.8333, 0.5, 0.374], ["C", 0.0, 0.8333, 0.374], ["C", 0.0, 0.3333, 0.374], ["H", 0.1667, 0.6667, 0.35], ["H", 0.3333, 0.0, 0.35], ["H", 0.1667, 0.1667, 0.35], ["H", 0.3333, 0.5, 0.35], ["H", 0.5, 0.8333, 0.35], ["H", 0.5, 0.3333, 0.35], ["H", 0.6667, 0.6667, 0.35], ["H", 0.8333, 0.0, 0.35], ["H", 0.6667, 0.1667, 0.35], ["H", 0.8333, 0.5, 0.35], ["H", 0.0, 0.8333, 0.35], ["H", 0.0, 0.3333, 0.35], ["Si", 0.9972, 0.5005, 0.0011], ["Si", 0.1655, 0.8327, 0.9991], ["Si", 0.9985, 0.9966, 0.9984], ["Si", 0.1645, 0.3305, 0.9993], ["Si", 0.3328, 0.6676, 0.0], ["Si", 0.3306, 0.1666, 0.0005], ["Si", 0.496, 0.4993, 0.0009], ["Si", 0.6658, 0.8291, 0.9979], ["Si", 0.4957, 0.9983, 0.9991], ["Si", 0.6605, 0.3325, 0.0024], ["Si", 0.8349, 0.6658, 0.9999], ["Si", 0.8338, 0.1693, 0.996], ["C", 0.1657, 0.6665, 0.014], ["C", 0.331, 0.9998, 0.0139], ["C", 0.1632, 0.1637, 0.0138], ["C", 0.33, 0.4995, 0.0143], ["C", 0.5015, 0.8337, 0.0133], ["C", 0.4953, 0.3333, 0.0151], ["C", 0.6663, 0.6651, 0.0135], ["C", 0.8312, 0.0007, 0.0113], ["C", 0.6664, 0.1651, 0.0129], ["C", 0.8303, 0.4991, 0.0151], ["C", 0.9998, 0.8325, 0.0141], ["C", 0.9977, 0.3318, 0.0128], ["Si", 0.1666, 0.6667, 0.0563], ["Si", 0.3326, 0.9998, 0.0562], ["Si", 0.1658, 0.1657, 0.0561], ["Si", 0.3325, 0.4999, 0.0563], ["Si", 0.5009, 0.8337, 0.0558], ["Si", 0.499, 0.3334, 0.057], ["Si", 0.6667, 0.6667, 0.0561], ["Si", 0.8326, 0.0006, 0.0551], ["Si", 0.6673, 0.1657, 0.0558], ["Si", 0.8329, 0.5004, 0.0568], ["Si", 0.0004, 0.8336, 0.0561], ["Si", 0.9992, 0.3324, 0.0558], ["C", 0.1667, 0.5, 0.0704], ["C", 0.3333, 0.8333, 0.0704], ["C", 0.1667, 1.0, 0.0704], ["C", 0.3333, 0.3333, 0.0704], ["C", 0.5, 0.6667, 0.0704], ["C", 0.5, 0.1667, 0.0704], ["C", 0.6667, 0.5, 0.0704], ["C", 0.8333, 0.8333, 0.0704], ["C", 0.6667, 1.0, 0.0704], ["C", 0.8333, 0.3333, 0.0704], ["C", 0.0, 0.6667, 0.0704], ["C", 0.0, 0.1667, 0.0704], ["Si", 0.1667, 0.5, 0.1128], ["Si", 0.3333, 0.8333, 0.1128], ["Si", 0.1667, 1.0, 0.1128], ["Si", 0.3333, 0.3333, 0.1128], ["Si", 0.5, 0.6667, 0.1128], ["Si", 0.5, 0.1667, 0.1128], ["Si", 0.6667, 0.5, 0.1128], ["Si", 0.8333, 0.8333, 0.1128], ["Si", 0.6667, 1.0, 0.1128], ["Si", 0.8333, 0.3333, 0.1128], ["Si", 0.0, 0.6667, 0.1128], ["Si", 0.0, 0.1667, 0.1128], ["C", 0.1667, 0.6667, 0.1269], ["C", 0.3333, 0.0, 0.1269], ["C", 0.1667, 0.1667, 0.1269], ["C", 0.3333, 0.5, 0.1269], ["C", 0.5, 0.8333, 0.1269], ["C", 0.5, 0.3333, 0.1269], ["C", 0.6667, 0.6667, 0.1269], ["C", 0.8333, 0.0, 0.1269], ["C", 0.6667, 0.1667, 0.1269], ["C", 0.8333, 0.5, 0.1269], ["C", 0.0, 0.8333, 0.1269], ["C", 0.0, 0.3333, 0.1269], ["Si", 0.1667, 0.6667, 0.1691], ["Si", 0.3333, 0.0, 0.1691], ["Si", 0.1667, 0.1667, 0.1691], ["Si", 0.3333, 0.5, 0.1691], ["Si", 0.5, 0.8333, 0.1691], ["Si", 0.5, 0.3333, 0.1691], ["Si", 0.6667, 0.6667, 0.1691], ["Si", 0.8333, 0.0, 0.1691], ["Si", 0.6667, 0.1667, 0.1691], ["Si", 0.8333, 0.5, 0.1691], ["Si", 0.0, 0.8333, 0.1691], ["Si", 0.0, 0.3333, 0.1691], ["C", 1.0, 0.5, 0.1831], ["C", 0.1667, 0.8333, 0.1831], ["C", 0.0, 0.0, 0.1831], ["C", 0.1667, 0.3333, 0.1831], ["C", 0.3333, 0.6667, 0.1831], ["C", 0.3333, 0.1667, 0.1831], ["C", 0.5, 0.5, 0.1831], ["C", 0.6667, 0.8333, 0.1831], ["C", 0.5, 1.0, 0.1831], ["C", 0.6667, 0.3333, 0.1831], ["C", 0.8333, 0.6667, 0.1831], ["C", 0.8333, 0.1667, 0.1831], ["Si", 1.0, 0.5, 0.2255], ["Si", 0.1667, 0.8333, 0.2255], ["Si", 0.0, 0.0, 0.2255], ["Si", 0.1667, 0.3333, 0.2255], ["Si", 0.3333, 0.6667, 0.2255], ["Si", 0.3333, 0.1667, 0.2255], ["Si", 0.5, 0.5, 0.2255], ["Si", 0.6667, 0.8333, 0.2255], ["Si", 0.5, 1.0, 0.2255], ["Si", 0.6667, 0.3333, 0.2255], ["Si", 0.8333, 0.6667, 0.2255], ["Si", 0.8333, 0.1667, 0.2255], ["C", 0.1667, 0.6667, 0.2396], ["C", 0.3333, 0.0, 0.2396], ["C", 0.1667, 0.1667, 0.2396], ["C", 0.3333, 0.5, 0.2396], ["C", 0.5, 0.8333, 0.2396], ["C", 0.5, 0.3333, 0.2396], ["C", 0.6667, 0.6667, 0.2396], ["C", 0.8333, 0.0, 0.2396], ["C", 0.6667, 0.1667, 0.2396], ["C", 0.8333, 0.5, 0.2396], ["C", 0.0, 0.8333, 0.2396], ["C", 0.0, 0.3333, 0.2396], ["H", 0.1667, 0.6667, 0.2636], ["H", 0.3333, 0.0, 0.2636], ["H", 0.1667, 0.1667, 0.2636], ["H", 0.3333, 0.5, 0.2636], ["H", 0.5, 0.8333, 0.2636], ["H", 0.5, 0.3333, 0.2636], ["H", 0.6667, 0.6667, 0.2636], ["H", 0.8333, 0.0, 0.2636], ["H", 0.6667, 0.1667, 0.2636], ["H", 0.8333, 0.5, 0.2636], ["H", 0.0, 0.8333, 0.2636], ["H", 0.0, 0.3333, 0.2636], ["Ga", 0.9068, 0.9609, 0.7753], ["O", 0.3586, 0.5564, 0.6983], ["Ga", 0.3985, 0.5712, 0.7382], ["O", 0.678, 0.0266, 0.9111], ["O", 0.5303, 0.8698, 0.6944], ["O", 0.5059, 0.9926, 0.6497], ["Ga", 0.3502, 0.2848, 0.8201], ["Ga", 0.4596, 0.0707, 0.7922], ["O", 0.137, 0.365, 0.8162], ["O", 0.4748, 0.9955, 0.9628], ["O", 0.8411, 0.196, 0.9571], ["O", 0.3224, 0.8786, 0.7772], ["O", 0.7428, 0.8225, 0.7988], ["O", 0.9857, 0.9803, 0.9623], ["O", 0.172, 0.6956, 0.9185], ["Al", 0.4705, 0.1898, 0.9366], ["O", 0.3702, 0.4284, 0.8502], ["O", 0.3279, 0.2895, 0.7755], ["Ga", 0.8254, 0.3595, 0.6813], ["O", 0.4449, 0.6686, 0.8167], ["O", 0.1924, 0.6375, 0.8112], ["Al", 0.3678, 0.7825, 0.8046], ["O", 0.9884, 0.8217, 0.6952], ["O", 0.3662, 0.6984, 0.6508], ["O", 0.8412, 0.9286, 0.9111], ["O", 0.4403, 0.7752, 0.9118], ["O", 0.4862, 0.9439, 0.8222], ["Al", 0.8326, 0.8398, 0.673], ["Ga", 0.1698, 0.9933, 0.6996], ["Ga", 0.4804, 0.4574, 0.8874], ["O", 0.1786, 0.9967, 0.7417], ["Al", 0.1435, 0.9802, 0.8277], ["O", 0.0155, 0.6672, 0.7535], ["O", 0.6627, 0.3499, 0.651], ["Ga", 0.91, 0.7268, 0.874], ["Ga", 0.5432, 0.3653, 0.7651], ["O", 0.6449, 0.252, 0.9168], ["O", 0.1422, 0.3154, 0.6517], ["Ga", 0.0085, 0.1809, 0.6797], ["O", 0.8882, 0.5391, 0.8638], ["O", 0.8878, 0.5472, 0.8104], ["O", 0.8159, 0.006, 0.6931], ["Al", 0.5702, 0.0878, 0.8967], ["Ga", 0.7171, 0.5009, 0.8332], ["O", 0.1369, 0.1328, 0.8396], ["O", 0.179, 0.6887, 0.694], ["O", 0.5578, 0.3992, 0.8078], ["O", 0.599, 0.6502, 0.9049], ["O", 0.6683, 0.8277, 0.6484], ["O", 0.8523, 0.6966, 0.6499], ["O", 0.9736, 0.4979, 0.9648], ["O", 0.6591, 0.1788, 0.801], ["O", 0.3244, 0.4825, 0.9157], ["Al", 0.7503, 0.3798, 0.8862], ["O", 0.3526, 0.1955, 0.6501], ["O", 0.0384, 0.1654, 0.7685], ["O", 0.6694, 0.1785, 0.6977], ["O", 0.6678, 0.8035, 0.9608], ["Ga", 0.8588, 0.6529, 0.7282], ["O", 0.658, 0.9068, 0.8574], ["O", 0.6507, 0.327, 0.966], ["Al", 0.5118, 0.6827, 0.6739], ["O", 0.9822, 0.5129, 0.6505], ["Ga", 0.2541, 0.6, 0.902], ["Ga", 0.1937, 0.1746, 0.7474], ["Ga", 0.7943, 0.1612, 0.7794], ["O", 0.9467, 0.7565, 0.9134], ["O", 0.7442, 0.4808, 0.7541], ["Al", 0.0969, 0.3535, 0.7772], ["O", 0.349, 0.9966, 0.6973], ["Ga", 0.0551, 0.6205, 0.839], ["O", 0.3466, 0.6836, 0.9634], ["O", 0.8266, 0.7988, 0.7463], ["O", 0.6682, 0.1869, 0.8643], ["O", 0.0781, 0.8142, 0.8486], ["O", 0.4947, 0.3112, 0.7048], ["O", 0.3418, 0.1877, 0.9636], ["O", 0.0465, 0.9161, 0.7935], ["O", 0.1676, 0.8212, 0.9624], ["O", 0.6724, 0.729, 0.6978], ["O", 0.4165, 0.3049, 0.9153], ["Al", 0.8973, 0.5026, 0.7736], ["O", 0.9893, 0.3412, 0.6973], ["Al", 0.6677, 0.0347, 0.6741], ["Ga", 0.6507, 0.703, 0.7679], ["O", 0.5003, 0.1745, 0.7544], ["Al", 0.8663, 0.8283, 0.9403], ["Al", 0.3219, 0.3458, 0.9431], ["O", 0.1886, 0.5637, 0.8635], ["Al", 0.6758, 0.882, 0.7219], ["O", 0.9815, 0.9998, 0.6515], ["Al", 0.2766, 0.523, 0.8345], ["Al", 0.4997, 0.3476, 0.6674], ["Al", 0.332, 0.8504, 0.9379], ["Al", 0.8663, 0.106, 0.9152], ["O", 0.1438, 0.1571, 0.7053], ["O", 0.75, 0.6858, 0.8485], ["O", 0.8709, 0.5416, 0.6974], ["O", 0.8762, 0.4692, 0.9164], ["Ga", 0.1624, 0.5117, 0.7025], ["O", 0.5303, 0.7627, 0.7492], ["O", 0.8481, 0.1203, 0.8196], ["Ga", 0.6412, 0.8449, 0.8973], ["O", 0.1744, 0.8285, 0.6507], ["O", 0.6177, 0.415, 0.8698], ["Ga", 0.6387, 0.7623, 0.8333], ["Ga", 0.4873, 0.6554, 0.9406], ["Al", 0.5032, 0.1569, 0.7141], ["Al", 0.6673, 0.0715, 0.8354], ["O", 0.8173, 0.1694, 0.6503], ["O", 0.1704, 0.321, 0.9632], ["Al", 0.3475, 0.8442, 0.676], ["O", 0.4773, 0.4947, 0.9637], ["O", 0.5296, 0.5254, 0.7532], ["Ga", 0.1412, 0.8485, 0.7673], ["O", 0.3972, 0.0189, 0.9129], ["O", 0.3335, 0.0966, 0.8179], ["O", 0.5075, 0.5117, 0.6515], ["O", 0.9655, 0.2135, 0.8847], ["O", 0.7669, 0.0121, 0.7549], ["Al", 0.0007, 0.645, 0.9365], ["Ga", 0.0109, 0.2009, 0.8457], ["Al", 0.8036, 0.3435, 0.9458], ["O", 0.8517, 0.6748, 0.963], ["O", 0.9321, 0.3553, 0.7711], ["O", 0.2056, 0.4739, 0.7481], ["Al", 0.0132, 0.6789, 0.6731]]}, "structure_after_r2scan": {"lattice_angstrom": [[9.228, 5.328, 0.0], [-9.228, 5.328, 0.0], [0.0, 0.0, 44.66]], "sites_fractional": [["Si", 0.9996, 0.5038, 0.6134], ["Si", 0.1698, 0.8371, 0.6135], ["Si", 0.9999, 0.0044, 0.6148], ["Si", 0.1657, 0.3372, 0.6158], ["Si", 0.3391, 0.6718, 0.6136], ["Si", 0.3363, 0.173, 0.6145], ["Si", 0.5031, 0.5048, 0.614], ["Si", 0.6677, 0.8351, 0.612], ["Si", 0.5009, 0.0015, 0.613], ["Si", 0.6684, 0.3388, 0.6138], ["Si", 0.8368, 0.6738, 0.6137], ["Si", 0.8313, 0.1695, 0.613], ["C", 0.1697, 0.669, 0.6], ["C", 0.3351, 0.0044, 0.6002], ["C", 0.1669, 0.1707, 0.6012], ["C", 0.3343, 0.5021, 0.6009], ["C", 0.502, 0.8362, 0.5986], ["C", 0.5023, 0.3386, 0.5996], ["C", 0.6683, 0.669, 0.5994], ["C", 0.8341, 0.0034, 0.5995], ["C", 0.6659, 0.1705, 0.5996], ["C", 0.8344, 0.5049, 0.5998], ["C", 0.0036, 0.8392, 0.5999], ["C", 1.0, 0.3363, 0.6003], ["Si", 0.1673, 0.6668, 0.5574], ["Si", 0.3335, 0.0008, 0.5576], ["Si", 0.1664, 0.1672, 0.5581], ["Si", 0.3332, 0.4999, 0.5578], ["Si", 0.5001, 0.8336, 0.5568], ["Si", 0.5006, 0.3345, 0.5574], ["Si", 0.6668, 0.6664, 0.5571], ["Si", 0.8336, 0.0005, 0.5572], ["Si", 0.6662, 0.1673, 0.5573], ["Si", 0.8332, 0.5008, 0.5574], ["Si", 0.0008, 0.8347, 0.5575], ["Si", 0.0001, 0.3337, 0.5576], ["C", 0.1667, 0.5, 0.5433], ["C", 0.3333, 0.8333, 0.5433], ["C", 0.1667, 1.0, 0.5433], ["C", 0.3333, 0.3333, 0.5433], ["C", 0.5, 0.6667, 0.5433], ["C", 0.5, 0.1667, 0.5433], ["C", 0.6667, 0.5, 0.5433], ["C", 0.8333, 0.8333, 0.5433], ["C", 0.6667, 1.0, 0.5433], ["C", 0.8333, 0.3333, 0.5433], ["C", 0.0, 0.6667, 0.5433], ["C", 0.0, 0.1667, 0.5433], ["Si", 0.1667, 0.5, 0.5009], ["Si", 0.3333, 0.8333, 0.5009], ["Si", 0.1667, 1.0, 0.5009], ["Si", 0.3333, 0.3333, 0.5009], ["Si", 0.5, 0.6667, 0.5009], ["Si", 0.5, 0.1667, 0.5009], ["Si", 0.6667, 0.5, 0.5009], ["Si", 0.8333, 0.8333, 0.5009], ["Si", 0.6667, 1.0, 0.5009], ["Si", 0.8333, 0.3333, 0.5009], ["Si", 0.0, 0.6667, 0.5009], ["Si", 0.0, 0.1667, 0.5009], ["C", 0.1667, 0.6667, 0.4867], ["C", 0.3333, 0.0, 0.4867], ["C", 0.1667, 0.1667, 0.4867], ["C", 0.3333, 0.5, 0.4867], ["C", 0.5, 0.8333, 0.4867], ["C", 0.5, 0.3333, 0.4867], ["C", 0.6667, 0.6667, 0.4867], ["C", 0.8333, 0.0, 0.4867], ["C", 0.6667, 0.1667, 0.4867], ["C", 0.8333, 0.5, 0.4867], ["C", 0.0, 0.8333, 0.4867], ["C", 0.0, 0.3333, 0.4867], ["Si", 0.1667, 0.6667, 0.4445], ["Si", 0.3333, 0.0, 0.4445], ["Si", 0.1667, 0.1667, 0.4445], ["Si", 0.3333, 0.5, 0.4445], ["Si", 0.5, 0.8333, 0.4445], ["Si", 0.5, 0.3333, 0.4445], ["Si", 0.6667, 0.6667, 0.4445], ["Si", 0.8333, 0.0, 0.4445], ["Si", 0.6667, 0.1667, 0.4445], ["Si", 0.8333, 0.5, 0.4445], ["Si", 0.0, 0.8333, 0.4445], ["Si", 0.0, 0.3333, 0.4445], ["C", 1.0, 0.5, 0.4305], ["C", 0.1667, 0.8333, 0.4305], ["C", 0.0, 0.0, 0.4305], ["C", 0.1667, 0.3333, 0.4305], ["C", 0.3333, 0.6667, 0.4305], ["C", 0.3333, 0.1667, 0.4305], ["C", 0.5, 0.5, 0.4305], ["C", 0.6667, 0.8333, 0.4305], ["C", 0.5, 1.0, 0.4305], ["C", 0.6667, 0.3333, 0.4305], ["C", 0.8333, 0.6667, 0.4305], ["C", 0.8333, 0.1667, 0.4305], ["Si", 1.0, 0.5, 0.3881], ["Si", 0.1667, 0.8333, 0.3881], ["Si", 0.0, 0.0, 0.3881], ["Si", 0.1667, 0.3333, 0.3881], ["Si", 0.3333, 0.6667, 0.3881], ["Si", 0.3333, 0.1667, 0.3881], ["Si", 0.5, 0.5, 0.3881], ["Si", 0.6667, 0.8333, 0.3881], ["Si", 0.5, 1.0, 0.3881], ["Si", 0.6667, 0.3333, 0.3881], ["Si", 0.8333, 0.6667, 0.3881], ["Si", 0.8333, 0.1667, 0.3881], ["C", 0.1667, 0.6667, 0.374], ["C", 0.3333, 0.0, 0.374], ["C", 0.1667, 0.1667, 0.374], ["C", 0.3333, 0.5, 0.374], ["C", 0.5, 0.8333, 0.374], ["C", 0.5, 0.3333, 0.374], ["C", 0.6667, 0.6667, 0.374], ["C", 0.8333, 0.0, 0.374], ["C", 0.6667, 0.1667, 0.374], ["C", 0.8333, 0.5, 0.374], ["C", 0.0, 0.8333, 0.374], ["C", 0.0, 0.3333, 0.374], ["H", 0.1667, 0.6667, 0.35], ["H", 0.3333, 0.0, 0.35], ["H", 0.1667, 0.1667, 0.35], ["H", 0.3333, 0.5, 0.35], ["H", 0.5, 0.8333, 0.35], ["H", 0.5, 0.3333, 0.35], ["H", 0.6667, 0.6667, 0.35], ["H", 0.8333, 0.0, 0.35], ["H", 0.6667, 0.1667, 0.35], ["H", 0.8333, 0.5, 0.35], ["H", 0.0, 0.8333, 0.35], ["H", 0.0, 0.3333, 0.35], ["Si", 0.9979, 0.4969, 0.0015], ["Si", 0.166, 0.8281, 0.9989], ["Si", 0.0002, 0.9947, 0.9985], ["Si", 0.1672, 0.3284, 0.999], ["Si", 0.3341, 0.6662, 0.0002], ["Si", 0.3313, 0.1633, 0.0008], ["Si", 0.4976, 0.4966, 0.0012], ["Si", 0.6638, 0.8258, 0.9979], ["Si", 0.497, 0.9974, 0.9996], ["Si", 0.6619, 0.3298, 0.0021], ["Si", 0.8356, 0.6643, 0.9996], ["Si", 0.8353, 0.1656, 0.9968], ["C", 0.1661, 0.6633, 0.014], ["C", 0.3308, 0.9965, 0.0139], ["C", 0.1643, 0.1617, 0.0139], ["C", 0.3316, 0.4982, 0.0141], ["C", 0.5014, 0.8327, 0.0136], ["C", 0.4969, 0.3306, 0.0151], ["C", 0.6672, 0.663, 0.0135], ["C", 0.8319, 0.9972, 0.0112], ["C", 0.6676, 0.1633, 0.0131], ["C", 0.8309, 0.4972, 0.0147], ["C", 0.001, 0.8304, 0.0138], ["C", 0.9998, 0.3294, 0.0129], ["Si", 0.1667, 0.6662, 0.0563], ["Si", 0.3321, 0.999, 0.0562], ["Si", 0.166, 0.1653, 0.0561], ["Si", 0.3326, 0.4997, 0.0562], ["Si", 0.5008, 0.8335, 0.0559], ["Si", 0.4993, 0.333, 0.0569], ["Si", 0.6669, 0.6661, 0.056], ["Si", 0.8326, 0.9998, 0.0551], ["Si", 0.6673, 0.1654, 0.0559], ["Si", 0.8327, 0.5, 0.0566], ["Si", 0.0007, 0.8331, 0.056], ["Si", 0.9998, 0.332, 0.0558], ["C", 0.1667, 0.5, 0.0704], ["C", 0.3333, 0.8333, 0.0704], ["C", 0.1667, 1.0, 0.0704], ["C", 0.3333, 0.3333, 0.0704], ["C", 0.5, 0.6667, 0.0704], ["C", 0.5, 0.1667, 0.0704], ["C", 0.6667, 0.5, 0.0704], ["C", 0.8333, 0.8333, 0.0704], ["C", 0.6667, 1.0, 0.0704], ["C", 0.8333, 0.3333, 0.0704], ["C", 0.0, 0.6667, 0.0704], ["C", 0.0, 0.1667, 0.0704], ["Si", 0.1667, 0.5, 0.1128], ["Si", 0.3333, 0.8333, 0.1128], ["Si", 0.1667, 1.0, 0.1128], ["Si", 0.3333, 0.3333, 0.1128], ["Si", 0.5, 0.6667, 0.1128], ["Si", 0.5, 0.1667, 0.1128], ["Si", 0.6667, 0.5, 0.1128], ["Si", 0.8333, 0.8333, 0.1128], ["Si", 0.6667, 1.0, 0.1128], ["Si", 0.8333, 0.3333, 0.1128], ["Si", 0.0, 0.6667, 0.1128], ["Si", 0.0, 0.1667, 0.1128], ["C", 0.1667, 0.6667, 0.1269], ["C", 0.3333, 0.0, 0.1269], ["C", 0.1667, 0.1667, 0.1269], ["C", 0.3333, 0.5, 0.1269], ["C", 0.5, 0.8333, 0.1269], ["C", 0.5, 0.3333, 0.1269], ["C", 0.6667, 0.6667, 0.1269], ["C", 0.8333, 0.0, 0.1269], ["C", 0.6667, 0.1667, 0.1269], ["C", 0.8333, 0.5, 0.1269], ["C", 0.0, 0.8333, 0.1269], ["C", 0.0, 0.3333, 0.1269], ["Si", 0.1667, 0.6667, 0.1691], ["Si", 0.3333, 0.0, 0.1691], ["Si", 0.1667, 0.1667, 0.1691], ["Si", 0.3333, 0.5, 0.1691], ["Si", 0.5, 0.8333, 0.1691], ["Si", 0.5, 0.3333, 0.1691], ["Si", 0.6667, 0.6667, 0.1691], ["Si", 0.8333, 0.0, 0.1691], ["Si", 0.6667, 0.1667, 0.1691], ["Si", 0.8333, 0.5, 0.1691], ["Si", 0.0, 0.8333, 0.1691], ["Si", 0.0, 0.3333, 0.1691], ["C", 1.0, 0.5, 0.1831], ["C", 0.1667, 0.8333, 0.1831], ["C", 0.0, 0.0, 0.1831], ["C", 0.1667, 0.3333, 0.1831], ["C", 0.3333, 0.6667, 0.1831], ["C", 0.3333, 0.1667, 0.1831], ["C", 0.5, 0.5, 0.1831], ["C", 0.6667, 0.8333, 0.1831], ["C", 0.5, 1.0, 0.1831], ["C", 0.6667, 0.3333, 0.1831], ["C", 0.8333, 0.6667, 0.1831], ["C", 0.8333, 0.1667, 0.1831], ["Si", 1.0, 0.5, 0.2255], ["Si", 0.1667, 0.8333, 0.2255], ["Si", 0.0, 0.0, 0.2255], ["Si", 0.1667, 0.3333, 0.2255], ["Si", 0.3333, 0.6667, 0.2255], ["Si", 0.3333, 0.1667, 0.2255], ["Si", 0.5, 0.5, 0.2255], ["Si", 0.6667, 0.8333, 0.2255], ["Si", 0.5, 1.0, 0.2255], ["Si", 0.6667, 0.3333, 0.2255], ["Si", 0.8333, 0.6667, 0.2255], ["Si", 0.8333, 0.1667, 0.2255], ["C", 0.1667, 0.6667, 0.2396], ["C", 0.3333, 0.0, 0.2396], ["C", 0.1667, 0.1667, 0.2396], ["C", 0.3333, 0.5, 0.2396], ["C", 0.5, 0.8333, 0.2396], ["C", 0.5, 0.3333, 0.2396], ["C", 0.6667, 0.6667, 0.2396], ["C", 0.8333, 0.0, 0.2396], ["C", 0.6667, 0.1667, 0.2396], ["C", 0.8333, 0.5, 0.2396], ["C", 0.0, 0.8333, 0.2396], ["C", 0.0, 0.3333, 0.2396], ["H", 0.1667, 0.6667, 0.2636], ["H", 0.3333, 0.0, 0.2636], ["H", 0.1667, 0.1667, 0.2636], ["H", 0.3333, 0.5, 0.2636], ["H", 0.5, 0.8333, 0.2636], ["H", 0.5, 0.3333, 0.2636], ["H", 0.6667, 0.6667, 0.2636], ["H", 0.8333, 0.0, 0.2636], ["H", 0.6667, 0.1667, 0.2636], ["H", 0.8333, 0.5, 0.2636], ["H", 0.0, 0.8333, 0.2636], ["H", 0.0, 0.3333, 0.2636], ["Ga", 0.9374, 0.9176, 0.7798], ["O", 0.3604, 0.5498, 0.6991], ["Ga", 0.3867, 0.5278, 0.739], ["O", 0.6849, 0.0094, 0.9123], ["O", 0.5281, 0.8653, 0.6949], ["O", 0.5029, 0.9846, 0.6497], ["Ga", 0.4058, 0.2798, 0.8208], ["Ga", 0.4723, 0.045, 0.792], ["O", 0.1449, 0.3267, 0.8209], ["O", 0.4766, 0.998, 0.9631], ["O", 0.844, 0.1882, 0.958], ["O", 0.3375, 0.8604, 0.7754], ["O", 0.7562, 0.8152, 0.7983], ["O", 0.995, 0.9801, 0.9622], ["O", 0.1817, 0.6799, 0.9179], ["Al", 0.4779, 0.1729, 0.9382], ["O", 0.3856, 0.3965, 0.8505], ["O", 0.3562, 0.2598, 0.779], ["Ga", 0.8279, 0.352, 0.6818], ["O", 0.4781, 0.637, 0.8172], ["O", 0.2301, 0.6026, 0.8066], ["Al", 0.4068, 0.7493, 0.7947], ["O", 0.9936, 0.8207, 0.6948], ["O", 0.361, 0.6833, 0.6509], ["O", 0.8509, 0.9151, 0.9122], ["O", 0.45, 0.7624, 0.9114], ["O", 0.5143, 0.9103, 0.8157], ["Al", 0.8388, 0.8388, 0.6742], ["Ga", 0.1707, 0.989, 0.7018], ["Ga", 0.5005, 0.4417, 0.8876], ["O", 0.1782, 0.9884, 0.7435], ["Al", 0.1663, 0.9547, 0.8307], ["O", 0.0324, 0.6485, 0.7518], ["O", 0.6643, 0.3468, 0.6511], ["Ga", 0.9464, 0.7077, 0.8731], ["Ga", 0.5627, 0.3506, 0.7649], ["O", 0.6542, 0.2356, 0.9168], ["O", 0.1561, 0.3419, 0.6529], ["Ga", 0.0104, 0.1748, 0.6821], ["O", 0.9104, 0.5132, 0.8624], ["O", 0.9267, 0.5347, 0.8089], ["O", 0.8183, 0.004, 0.6928], ["Al", 0.5759, 0.0687, 0.8973], ["Ga", 0.7569, 0.4929, 0.8328], ["O", 0.0941, 0.0513, 0.8459], ["O", 0.1816, 0.6782, 0.6912], ["O", 0.5986, 0.3992, 0.8071], ["O", 0.6074, 0.6345, 0.904], ["O", 0.6669, 0.8264, 0.6491], ["O", 0.8522, 0.6958, 0.6502], ["O", 0.9753, 0.4905, 0.965], ["O", 0.6677, 0.1655, 0.8022], ["O", 0.3318, 0.4708, 0.9157], ["Al", 0.7632, 0.3598, 0.8857], ["O", 0.354, 0.1953, 0.6504], ["O", 0.033, 0.1167, 0.7727], ["O", 0.6715, 0.1712, 0.6967], ["O", 0.6565, 0.7988, 0.9615], ["Ga", 0.8641, 0.6275, 0.7309], ["O", 0.6714, 0.8863, 0.8579], ["O", 0.653, 0.3191, 0.9655], ["Al", 0.5148, 0.6777, 0.675], ["O", 0.9923, 0.5116, 0.6503], ["Ga", 0.268, 0.5898, 0.9006], ["Ga", 0.2067, 0.1794, 0.7498], ["Ga", 0.7936, 0.1326, 0.7801], ["O", 0.9702, 0.7482, 0.9125], ["O", 0.7636, 0.4527, 0.754], ["Al", 0.093, 0.3052, 0.7832], ["O", 0.3478, 0.9891, 0.6979], ["Ga", 0.092, 0.6004, 0.8361], ["O", 0.3497, 0.6837, 0.9634], ["O", 0.8347, 0.7697, 0.7493], ["O", 0.6689, 0.1591, 0.8642], ["O", 0.117, 0.7853, 0.8494], ["O", 0.4972, 0.3011, 0.7051], ["O", 0.3445, 0.1797, 0.9638], ["O", 0.0728, 0.8776, 0.7962], ["O", 0.1689, 0.8093, 0.962], ["O", 0.6741, 0.7332, 0.6998], ["O", 0.4308, 0.2952, 0.9162], ["Al", 0.9225, 0.4803, 0.7724], ["O", 0.9957, 0.3393, 0.6955], ["Al", 0.668, 0.0287, 0.6729], ["Ga", 0.6486, 0.6907, 0.7684], ["O", 0.515, 0.1572, 0.754], ["Al", 0.8994, 0.8272, 0.9389], ["Al", 0.3295, 0.3365, 0.9431], ["O", 0.2159, 0.5536, 0.8613], ["Al", 0.6745, 0.8868, 0.7205], ["O", 0.9835, 0.0033, 0.652], ["Al", 0.2995, 0.4989, 0.833], ["Al", 0.5032, 0.3429, 0.6679], ["Al", 0.3376, 0.8367, 0.9384], ["Al", 0.8727, 0.0913, 0.9176], ["O", 0.1449, 0.1508, 0.7063], ["O", 0.792, 0.6793, 0.847], ["O", 0.8708, 0.5362, 0.6963], ["O", 0.8825, 0.4591, 0.9163], ["Ga", 0.1736, 0.5013, 0.6819], ["O", 0.4908, 0.7194, 0.7572], ["O", 0.8559, 0.1046, 0.8206], ["Ga", 0.6536, 0.8301, 0.8978], ["O", 0.1759, 0.8276, 0.6503], ["O", 0.6394, 0.4047, 0.8688], ["Ga", 0.6662, 0.7451, 0.8346], ["Ga", 0.4915, 0.6463, 0.941], ["Al", 0.507, 0.1468, 0.7143], ["Al", 0.6754, 0.0468, 0.8352], ["O", 0.8161, 0.1653, 0.6498], ["O", 0.1777, 0.3169, 0.9631], ["Al", 0.345, 0.8411, 0.6759], ["O", 0.481, 0.488, 0.964], ["O", 0.546, 0.5112, 0.7512], ["Ga", 0.162, 0.8319, 0.7651], ["O", 0.4024, 0.0031, 0.9129], ["O", 0.3562, 0.0809, 0.8217], ["O", 0.5105, 0.5093, 0.6521], ["O", 0.9713, 0.1989, 0.887], ["O", 0.7324, 0.9896, 0.7528], ["Al", 0.0139, 0.6323, 0.9363], ["Ga", 0.0133, 0.1641, 0.8488], ["Al", 0.8068, 0.334, 0.9457], ["O", 0.8559, 0.6732, 0.9627], ["O", 0.9452, 0.3258, 0.7723], ["O", 0.2183, 0.3762, 0.753], ["Al", 0.0168, 0.6782, 0.6732]]}, "definitions": "The barrier for holes is the channel's valence edge less the insulator's, and that for electrons is the insulator's conduction edge less the channel's. By our own rule, the glass's valence edge passes over one filled level for every 20 anions, which in oxides usually puts it 0.2 to 0.7 eV under the highest, and with nitrogen can put it further. Its conduction edge passes over up to as many empty levels that are spread over fewer than ten atoms.", "run_times": ["r²SCAN and HSE06 on the channel's crystal (8 atoms): 8 s on 16 vCPUs (Intel Xeon).", "melt, quench and vibrations of the glass with PET-MAD, 6 runs (125 atoms): 2,563 to 3,198 s each on 4 vCPUs (AMD EPYC).", "r²SCAN relaxation of the glass in the DFT code, 6 runs (125 atoms): 83 to 258 s each on 16 vCPUs (AMD EPYC).", "levels of the glass in the DFT code, once with HSE06 and twice with dielectric-dependent PBE0, 6 runs (125 atoms): 264 to 330 s each on 16 vCPUs (AMD EPYC).", "melt and quench of the insulator on the channel with PET-MAD, 10 runs (295 atoms): 912 to 1,939 s each on 16 vCPUs (AMD EPYC, Intel Xeon).", "r²SCAN relaxation of the stack in the DFT code, 10 runs (391 atoms): 160 to 506 s each on 16 vCPUs (AMD EPYC, Intel Xeon)."]}